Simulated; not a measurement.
{"formula": "BaLa2FeS5", "space_group": "I4/mcm", "property": "surface energy and band edges", "of": {"face": "(1 0 1)", "termination": "half a plane of S, with La at 1.12 Å beneath it as cut"}, "method": {"name": "r²SCAN on a slab", "program": "dft", "known_error": "Magnets with a gap are untested, and on ten faces of other crystals ionisation energies were on average 0.8 eV too low in r²SCAN and 0.4 eV off in HSE06, and up to 1.7 and 1.1 too low."}, "notes": ["Those differ slightly, which adds to the error of any difference between the runs, and can by itself fail a check.", "The slab was started in the crystal's magnetic order, and no other was tried at the face.", "The band edges given are the crystal's own.", "The surface stress is rough: in our test on one face of a metal, it went from 0.8 to 1.9 N/m with the mesh and the thickness.", "The moments are sizes, for each element's outermost atoms, however deep those lie. Each is within a sphere whose radius is about 0.4 of its atom's shortest bond, so a change in that bond at the face changes the value by that alone.", "The cut leaves half of one plane on each side, and a face that ends in a whole plane can have very different values.", "The cut breaks 11.1 La–S (2.83 to 3.11 Å), 7.9 Ba–S (3.38 to 3.41 Å), 1.6 Fe–S (2.27 Å) and 1.6 La–La (3.68 Å) bonds per nm², for the two new faces together.", "The La–La pairs were taken for bonds by their distances alone. Here those atoms are at most weakly bonded to each other, so those pairs are better read as contacts.", "The slab's atoms weren't shaken in DFT, so any distortion that orders the orbitals at the face may have been missed. In our tests with a U on six faces whose ions have a choice of orbitals, shaking lowered two surface energies, by 12 and 23%.", "The slab is bare and stoichiometric. A learned potential (PET-OMat) chose its cut and starting positions, from which r²SCAN relaxed it, with its middle held. A reconstruction may have been missed.", "The remaining notes are on the crystal's structure and ground state.", "r²SCAN can choose the wrong magnetic order, or give one to a crystal that really has none."], "caution": "Some of these results are doubtful; see the notes after them.", "structure": {"cell": {"a": 8.013, "c": 13.512}, "sites": [["Ba", "4a", 0, 0, 0.25], ["La", "8h", 0.1625, 0.6625, 0], ["Fe", "4b", 0, 0.5, 0.25], ["S", "4c", 0, 0, 0], ["S", "16l", 0.1487, 0.6487, 0.3624]], "relaxed_in": "r²SCAN", "starting_structure": "a calculated one from the Materials Project", "slab": {"atoms": 108, "thickness_A": 20.7, "surface_cell": {"a": 8.82, "b": 14.36, "gamma": 96.1}}}, "values": {"surface_energy_J_per_m2": 0.68, "ionisation_energy_eV": 4.53, "electron_affinity_eV": 4.31, "work_function_eV": 4.46, "gap_at_face_eV": 0.0, "tensile_surface_stress_averaged_over_directions_N_per_m": 0.3, "outer_atoms_move_out_from_slab_middle_A": {"S": {"least": -0.24, "greatest": -0.07}}, "moment_within_spheres_of_topmost_atoms_μB": {"Fe": 3.23}, "their_moment_within_spheres_in_the_crystal_μB": {"Fe": 3.24}}, "ground_state": {"method": "r²SCAN", "program": "dft", "energy_above_hull_meV_per_atom": 1, "magnetic_order": "antiferromagnetic"}, "notes_on_the_results": {"notes": ["The slab has next to no gap. That may be because its faces have states of their own, but also because its d or f electrons have filled other orbitals than in the crystal, so all its values are doubtful.", "A calculation of the band edges in HSE06 failed.", "Another cut of this face gives 0.75 J/m².", "The remaining notes are on the crystal's structure and ground state.", "Calculated moments can open a gap as narrow as this crystal's in one that is really a metal, as r²SCAN's do in TaSe₂, though a real gap may also be wider."]}, "run_times": {"this_property": ["The learned potential PET-OMat, first guess at the structure, which DFT may not use (36 atoms): 11 s on 4 vCPUs (Intel Xeon).", "The learned potential PET-OMat, screening and relaxations of candidate slabs, 5 runs: from 7 s (at most 96 atoms) to 5.7 min (at most 200 atoms, 7 faces) on 16 vCPUs (AMD EPYC), summing to 12 min.", "r²SCAN relaxation in a fixed cell, 4 runs (spin-polarised, cell with vacuum): from 5.5 min (144 atoms, 4 k-points, 5 steps) to 27 min (216 atoms, 4 k-points, 6 steps) on 32 vCPUs, summing to 48 min.", "r²SCAN relaxation in a fixed cell, 5 runs (72 atoms, spin-polarised, cell with vacuum): from 3.0 min (6 k-points, 5 steps) to 6.5 min (15 k-points, 5 steps) on 16 vCPUs (AMD EPYC), summing to 23 min.", "r²SCAN single point, 5 runs (spin-polarised, cell with vacuum): from 5.2 min (144 atoms, 4 k-points) to 22 min (216 atoms, 4 k-points) on 32 vCPUs, summing to 52 min.", "r²SCAN single point, 9 runs (spin-polarised): from 49 s (36 atoms, 48 k-points) to 6.9 min (72 atoms, 28 k-points, cell with vacuum) on 16 vCPUs (AMD EPYC), summing to 32 min.", "r²SCAN single point with band energies, 4 runs (spin-polarised, cell with vacuum): from 8.2 min (108 atoms, 12 k-points, bands at 17 k-points) to 35 min (216 atoms, 4 k-points, bands at 10 k-points) on 32 vCPUs, summing to 71 min.", "r²SCAN single point with band energies, 2 runs (36 atoms, bands at 1 k-point, spin-polarised): 22 s (8 k-points) and 34 s (32 k-points) on 16 vCPUs (AMD EPYC).", "HSE06 single point with band energies (36 atoms, 8 k-points, bands at 2 k-points, spin-polarised): 2.8 min on 32 vCPUs (AMD EPYC).", "HSE06 single point, out of memory, 2 runs (72 atoms, 6 k-points, spin-polarised, cell with vacuum): 18 to 24 s each on 16 vCPUs (AMD EPYC).", "HSE06 single point, out of memory (72 atoms, 4 k-points, spin-polarised, cell with vacuum): 17 s on 32 vCPUs (AMD EPYC).", "HSE06 single point, with its SCF unconverged (72 atoms, 6 k-points, spin-polarised, cell with vacuum): 25 min on 32 vCPUs (Intel Xeon).", "r²SCAN relaxation in a fixed cell (108 atoms, 6 k-points, spin-polarised, cell with vacuum, 5 steps): 3.7 h on 16 vCPUs (AMD EPYC).", "Together these used 184 vCPU-hours.", "These runs were for 4 cuts of its faces together."]}}